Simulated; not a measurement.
{"formula": "PbS", "space_group": "Fm-3m", "property": "sound speeds, the Debye temperature, and rough estimates of the thermal conductivity", "method": {"name": "Christoffel's equation for sound, starting from the crystal as relaxed in revPBE+D3", "program": "dft", "run_in": "revPBE+D3", "by_quantity": ["Debye temperature, longitudinal speed of sound, transverse speed of sound: revPBE+D3, from the elastic constants"], "in_general": "The elastic constants, from strained cells in the ground state's own method, give the speeds and the Debye temperature. Cahill's model gives the conductivity of a glass, and Slack's formula a rough one for the crystal, with no scattering calculated and the anharmonicity guessed from Poisson's ratio. In our test on 51 measured crystals, with r²SCAN's elastic constants, Slack's was typically off by a factor of 2.6, either way. The ground state's own program gives the stresses. Our own scripts fit the elastic constants to them, and apply the published formulas."}, "structure": {"cell": {"a": 5.916}, "sites": [["Pb", "4a", 0, 0, 0], ["S", "4b", 0.5, 0.5, 0.5]], "relaxed_in": "revPBE+D3", "starting_structure": "a measured one from the Crystallography Open Database"}, "values": {"longitudinal_sound_speed_of_a_polycrystal_in_km/s": 3.61, "shear_sound_speed_of_a_polycrystal_in_km/s": 2.04, "Debye_mean_of_the_sound_speeds_in_km/s": 2.16, "highest_sound_speed_in_any_direction_in_km/s": 4.41, "lowest_sound_speed_in_any_direction_in_km/s": 1.54, "acoustic_impedance_of_a_polycrystal_in_MRayl": 27.7, "Debye_temperature_from_the_elastic_constants_in_K": 218, "least_lattice_thermal_conductivity_at_300_K_by_Cahill's_model_in_W/(m_K)": 0.47, "lattice_thermal_conductivity_at_300_K_by_Slack's_formula_in_W/(m_K)": 9.9}, "notes_on_the_results": {"notes": ["Sound, from the elastic constants by the DFT code's revPBE+D3: in a polycrystal 3.61 km/s lengthwise and 2.04 in shear, from a bulk modulus of 57.1 GPa, a shear modulus of 32.1 GPa and a density of 7.68 g/cm³. Its acoustic impedance is 27.7 MRayl.", "The three waves' speeds in km/s are 4.41, 1.54 and 1.54 along a. Over all directions they range from 1.54 to 4.41.", "Debye temperature: 218 K, from a mean speed of 2.16 km/s, which is over the single crystal's directions and weights the slowest waves most.", "Cahill's model gives 0.47 W/(m K) at 300 K for the conductivity that its lattice would have as a glass, which is roughly the least that it could have.", "Slack's formula gives 9.9 W/(m K) at 300 K, for 2 atoms in the primitive cell and a Grüneisen parameter of 1.57, which is only guessed from Poisson's ratio, 0.26. No scattering of phonons was calculated."]}, "run_times": {"this_calculation": ["revPBE+D3 relaxation in a fixed cell for the elastic constants, 2 runs (2 atoms, 1,024 k-points, 1 step): 2 s each on 4 vCPUs (Intel Xeon)."]}}